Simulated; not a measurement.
{"formula": "Cu2In2TeS3", "space_group": "C2", "property": "point defect", "of": {"defect": "Cu on In's site"}, "method": {"name": "r²SCAN supercell at one k-point, searched from several starting structures in PBEsol, corrected for its size, and set against HSE06's band edges", "program": "VASP 6.6.1, with our DFT code for the band edges and the permittivity, and pydefect 0.10.1 for the correction"}, "notes": ["Charges from +2 to −4 were calculated, in a supercell of 48 atoms whose images lie 10.7 Å apart. There, at one mean-value k-point, away from Γ, VASP relaxed 19 defect structures with PBEsol, and then, with r²SCAN, the best at each charge that the defect held. A relaxation stops, often at its first step in the second functional, once it is predicted to gain under 4 meV more in the first or 8 meV in the second, and that gain is counted. One that runs out of steps may have up to 50 meV left. The size correction (after Kumagai and Oba) uses a static permittivity of 11.4 to 12.5 by axis, from our DFT code's perturbation theory with r²SCAN. That functional gives this crystal a direct gap of only 0.34 eV, so the permittivity is a rough one, from a coarse k-mesh that avoids the points of high symmetry.", "Each charge's spin was chosen at a k-point that splits degenerate levels, and in PBEsol unless another came close there, so a higher one may be the true one. Only the nearest neighbours are listed, so longer bonds may be left out.", "The remaining notes are on the crystal's structure and ground state.", "r²SCAN puts Cu's and Ag's filled d levels too high, so such a compound's gap is typically 0.6 to 1.1 eV too narrow, and can close."], "caution": "Some of these results are doubtful; see the notes after them.", "values": {"host_band_gap_eV": 1.04, "stable_charges": [0, -1, -2], "further_charges_may_be_stable": true, "transition_levels": [{"charges": "0/-1", "above_valence_band_eV": null, "below_conduction_band_eV": null}, {"charges": "-1/-2", "above_valence_band_eV": null, "below_conduction_band_eV": null}], "formation_energy_with_fermi_level_at_valence_band_top_eV": {"0": null, "-1": null, "-2": 2.07}, "formation_energy_with_fermi_level_in_mid_gap_eV": null, "growth_for_these_energies": {"favours_the_defect": "most", "chemical_potentials_from_elements_at_0_K_eV": {"Cu": -0.05, "In": -1.15}, "in_equilibrium_with": ["the phases into which the crystal would decompose, in its place", "solid CuInTe₂ from the Materials Project", "solid CuTe from our own calculations"]}, "opposite_growth": {"chemical_potentials_from_elements_at_0_K_eV": {"Cu": 0.0, "In": -0.45}, "in_equilibrium_with": ["the phases into which the crystal would decompose, in its place", "solid CuInTe₂ from the Materials Project", "solid InTe (structure by analogy)"], "adds_to_formation_energy_eV": 0.65}, "unpaired_electrons": {"0": null, "-1": 1, "-2": 0}}, "structure": {"cell": {"a": 12.778, "b": 5.715, "c": 5.678, "beta": 116.22}, "sites": [["Cu", "4c", 0.1382, 0, 0.415], ["In", "4c", 0.1297, 0.4597, 0.8648], ["Te", "2a", 0, 0.7695, 0], ["S", "2b", 0, 0.1974, 0.5], ["S", "4c", 0.2498, 0.7282, 0.7255]], "relaxed_in": "r²SCAN", "starting_structure": "a calculated one from the Open Quantum Materials Database"}, "ground_state": {"method": "r²SCAN", "program": "our DFT code", "energy_above_hull_meV_per_atom": 29, "magnetic_order": "none"}, "notes_on_the_results": {"notes": ["Aligned by the mean electrostatic potential, HSE06's valence-band top lies 0.59 eV below r²SCAN's, and its conduction-band bottom 0.11 eV above r²SCAN's, whose gap is 0.35 eV with the supercell's settings. These values leave out spin–orbit coupling, which narrows the ground state's gap by 0.02 eV. Unless it is said below, a deep level stays put while those edges move, so its depth changes by that edge's shift.", "At a charge of 0 and −1 the hole has a wide orbital made of the band's own states, so that hole's energy is counted from the valence-band top, and moves with it from r²SCAN to HSE06. It isn't clear whether one of its orbitals shifts with a band edge from r²SCAN to HSE06, which leaves its donor level, its acceptor level, its formation energy and its level (−1/−2) unsettled.", "At a charge of −2, it has 3 S at 2.29 to 2.34 Å and 1 Te at 2.63 Å, where In had 3 S at 2.50 to 2.53 Å and 1 Te at 2.76 Å. At a charge of −1, with one unpaired electron, it has 3 S at 2.29 to 2.33 Å and 1 Te at 2.62 Å, where In had 3 S at 2.50 to 2.53 Å and 1 Te at 2.76 Å. At a charge of 0, it has 3 S at 2.28 to 2.34 Å and 1 Te at 2.61 Å, where In had 3 S at 2.50 to 2.53 Å and 1 Te at 2.76 Å.", "These energies put the crystal 29 meV per atom above its competing phases of other formulas, which is within the functional's error, so it is taken as level with them, which narrows the chemical potentials' range or fixes them.", "At a charge of −2 the defect can capture a hole from the valence-band top, which frees 0.60 eV. Its luminescence isn't settled, since its level (−1/−2) turns on whether one of its orbitals moves with a band edge, which is in doubt, so these numbers are only for information. The atoms then move, by 1.1 amu^½ Å in mass-weighted distance, and give 0.07 eV to phonons, so the emission peaks at 0.53 eV. Of that relaxation, 0.04 eV is the correction for the cell's size, mostly for the ions' polarisation beyond it. The motion and its forces are only those within the cell. They relax too little within the cell for the phonons' energy to be told from noise, but by a classical estimate the band is 0.14 eV wide at half its height at 300 K. As it came, that energy is 24 meV, for a Huang–Rhys factor of 2.9, which is only for information. The two states' parabolas cross 1.0 eV up, which is the classical barrier to capture without light. Any error in HSE06's gap passes into these energies.", "Where Cu has a partly filled d or f shell, its levels are less sure, since r²SCAN misplaces such a shell. The spin isn't settled, since with two unpaired electrons the charge of 0 lies only about 0.02 eV higher than with none.", "These numbers aren't settled, and are only for information. With the Fermi level at the valence-band top, the formation energy came out at 1.30 eV at a charge of 0 and 1.47 eV at −1. Counted from the valence-band top, the runs put the level (0/−1) at 0.17 eV and the level (−1/−2) at 0.60 eV. In mid-gap the formation energy came out at 0.94 eV.", "With the Fermi level at the valence-band top, the formation energy is 1.92 eV at a charge of +2 and 1.46 eV at +1. By these runs those charges are never stable, and in a larger cell the defect may not keep them.", "With the Fermi level less than 0.01 eV below the conduction-band bottom its energy is below zero, so it would form until it had pushed the Fermi level back."], "on_the_method": {"known_error": "This sort of defect wasn't checked systematically, but donors' levels deeper than 0.1 eV were 0.4 eV from measured ones on average, and anion vacancies' 0.6 eV; formation energies were 0.5 eV off for Schottky and Frenkel pairs, nearly all in halides, and a like calculation of neutral oxygen vacancies was 0.8 eV off."}}, "run_times": {"this_property": ["Our DFT code, r²SCAN single point (8 atoms, 48 k-points): 7 s on 4 vCPUs (Intel Xeon 6975P-C).", "Our DFT code, HSE06 single point (8 atoms, 75 k-points): 71 s on 16 vCPUs (AMD EPYC).", "Our DFT code, r²SCAN single point with band energies (8 atoms, 5×5×5 k-mesh, bands at 4 k-points): 12 s on 4 vCPUs (AMD EPYC).", "Our DFT code, r²SCAN DFPT permittivity and Born charges with their ground state (8 atoms, 48 k-points): 5.6 min on 4 vCPUs (Intel Xeon 6975P-C).", "Our DFT code, r²SCAN DFPT Γ-point phonons with their ground state (8 atoms, 48 k-points): 58 min on 4 vCPUs (Intel Xeon 6975P-C).", "pydefect, finite-size charge corrections, 21 runs: 2 to 5 s each on 4 vCPUs, summing to 50 s.", "Its runs, timed or not, include those on the perfect crystal, and any on an element, but not those behind its hull of competing phases."]}}